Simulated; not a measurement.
{"formula": "Ag4Au2Sn", "space_group": "C2/m", "property": "plasma frequency and Fermi velocity", "method": {"name": "r²SCAN", "program": "The DFT code and BoltzTraP2 26.3.1", "known_error": "In our tests on 28 metals, its plasma frequencies missed the measured ones by 13% in the median and were mostly too high, most of all in the magnets Fe and FeSn, at 1.7 and 2.6 times the measured."}, "notes": ["BoltzTraP2 interpolated the bands from 1174 irreducible k-points. The sums over the Fermi surface are at 300 K, without spin–orbit coupling. The plasma frequency is Drude's, unscreened. All electrons are taken to have one mean free path λ, which isn't calculated. Correlations that make electrons heavier are left out."], "caution": "The crystal's structure or ground state is in some doubt; see the notes after the results.", "values": {"plasma_frequency_eV": 5.9, "rms_fermi_velocity_1e5_m_per_s": 10.5, "resistivity_times_mean_free_path_1e-16_ohm_m2": 16.0, "lowest_plasma_frequency_eV": 4.97, "highest_plasma_frequency_eV": 6.62, "resistivity_times_mean_free_path_along_best_axis_1e-16_ohm_m2": 12.9, "resistivity_times_mean_free_path_along_worst_axis_1e-16_ohm_m2": 22.5}, "structure": {"cell": {"a": 6.62, "b": 7.987, "c": 5.083, "beta": 103.34}, "sites": [["Ag", "8j", 0.1003, 0.3191, 0.7782], ["Au", "4i", 0.2242, 0, 0.5964], ["Sn", "2a", 0, 0, 0]], "relaxed_in": "r²SCAN", "starting_structure": "a calculated one from the Alexandria database"}, "ground_state": {"method": "r²SCAN", "program": "dft", "energy_above_hull_meV_per_atom": 78, "magnetic_order": "none"}, "notes_on_the_results": {"notes": ["The plasma frequency is 6.62 eV at 10° from [101], 5.99 at 5° from [10−1] and 4.97 along b, with a root mean square of 5.90. On their own k-mesh, these sums have 0.22 states per eV and atom at the Fermi level.", "The resistivity times λ is 12.9 × 10⁻¹⁶ Ω m² at 11° from [101], 15.2 at 4° from [10−1] and 22.5 along b, with a harmonic mean of 16.0.", "The remaining notes are on the crystal's structure and ground state.", "The crystal's relaxation moved far from the starting structure."]}, "run_times": {"this_property": ["r²SCAN single point with band energies, 6 runs (7 atoms, 360 k-points): from 10 s (bands at 320 k-points) to 22 s (bands at 587 k-points) on 16 vCPUs, summing to 90 s.", "BoltzTraP2, band interpolation and Boltzmann transport, 3 runs (7 atoms, 4 bands): from 7 s (446 irreducible k-points) to 12 s (1,174 irreducible k-points) on 4 vCPUs (AMD EPYC), summing to 27 s.", "Together these used 26 vCPU-minutes."]}}